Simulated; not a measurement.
{"formula": "GeSi", "crystal": "ordered SiGe", "space_group": "F-43m", "property": "how much a point defect lowers the lattice thermal conductivity", "of": {"defect": "C on Ge's site", "site": "4a (0, 0, 0)", "charge": 0, "unpaired_electrons": 0, "guest's_distance_from_that_site_in_r²SCAN_Å": 0.0, "masses_amu": {"C": 12.0, "Ge": 72.6}, "1e20_per_cm3_as_percent_of_the_atoms": 0.21}, "series": ["Defects on Ge's site in ordered SiGe, at a charge of 0, as scatterers of heat", "C on Ge's site in ordered SiGe, at each charge, as a scatterer of heat", "C on Ge's site in different crystals, at a charge of 0, as a scatterer of heat"], "method": {"programs": "VASP 6.6.1 for the forces, phono3py 4.13 for three-phonon scattering and the Boltzmann equation, FourPhonon 1.3 for four-phonon scattering, and our own scripts for the sum over the three lowest branches, isotope scattering (by Tamura's formula), relaxations, force constants and T-matrix", "steps": ["The defect's spin and starting structure were taken from a separate search of ours in VASP, among several structures. By that search's energies in r²SCAN, set against HSE06's band edges, this is its stable charge for Fermi levels from 0 to 1.09 eV above the valence-band top, in a gap of 1.09 eV.", "It was relaxed in r²SCAN in supercells of 64 and 216 sites, and from r²SCAN's structure in HSE06 and in PBEsol in 64, each at that method's own lattice constants. Since one k-point can distort a defect in the small supercell, r²SCAN relaxed it there with 4 symmetric ones, and the force that one alone then leaves was taken out of the other two methods' relaxations. Its distances and stretching constants are given for the large supercell in r²SCAN, and for the small one in the other two.", "In each of those, force constants were calculated for the guest and its first neighbours, and for any far-moved or spin-bearing atoms and their neighbours, by moves of ±0.02 Å, with symmetry used for equivalent atoms. HSE06 and PBEsol take the change from the small supercell to the large one from r²SCAN. Further out, to about 11 Å, the change in the force constants comes from the defect's strain and the pure crystal's third-order constants.", "Each phonon's rate of scattering is the T-matrix's, which holds to all orders for one defect in an endless crystal (after Mingo and others, 2010). It's averaged over the defect's orientations, multiplied by the concentration, and added to the phonon's other rates. A rate that is given for a frequency is a weighted mean over the phonons within about 12% of it, each scaled to it as the fourth power (or within about 20% and as the square, for the pure crystal's). So near a sharp resonance it can be far from the rate at that very frequency. Mass and bonds interfere, so their separate parts don't add up to the whole. A resonance here is a frequency at which one scattering channel's phase shift rises through an odd multiple of π/2, where that channel scatters as strongly as it can. It may be sharp or very broad, and is counted only if the shift goes on by at least 0.1π before it falls back. The shifts are found with the crystal's spectrum smoothed over about 0.2% of its highest frequency, so a resonance that needs a sharper feature of that spectrum, such as a flat band's edge, isn't counted. In 200 tests on coarser grids of frequencies and wavevectors, 96% gave the same result within 3%. In the others the lowest resonance moved by up to 60%, or was found on only one grid.", "The pure crystal was relaxed in each method, at 0 K and with no thermal expansion. HSE06's was relaxed in r²SCAN with the hybrid's change in the forces and stress added, as found in a supercell of 64 atoms.", "Its harmonic force constants come from moving each atom by ±0.02 Å, in r²SCAN in a supercell of 216 atoms. HSE06's and PBEsol's are those, plus the method's own difference from r²SCAN in 64 atoms. Each supercell has one k-point, away from Γ, and a cutoff of 420 eV. The host's Ge has its d shell in the PAW core. The dipoles' long-range part has VASP's Born charges in PBEsol, and the electronic permittivity in r²SCAN from our DFT code.", "Its third- and fourth-order constants were fitted to the forces in small, randomly shaken supercells, in r²SCAN and in PBEsol. HSE06 has no fit of its own. It takes r²SCAN's, with the third order multiplied by 1.01, the ratio of the two methods' cubic forces in one shaken supercell.", "The conductivity is the lattice's alone, with three-phonon, four-phonon and natural isotope scattering, and is a mean over directions unless one is named. Relaxation times were summed over a mesh of 29,791 wavevectors, except in the three lowest branches, which our own script summed over 6,000 distinct ones that crowd towards Γ. There the three- and four-phonon rates are interpolated, with the three-phonon ones near Γ calculated on meshes two and four times as fine. For longer waves than were calculated, both are taken to fall as the square of the frequency. What the full solution of the Boltzmann equation adds to the relaxation times' result was taken from a mesh of 9,261 wavevectors, and the tunnelling between branches was added."], "known_error": "This method missed our pass mark against measurements at 300 K. For 11 impurities that give few free carriers, r²SCAN's added thermal resistivity is typically off by a factor of 1.6, either way, where the mark was 1.5. The worst three are off by 2.5 to 3, and the conductivity itself typically by 22%. Of 21 pairs of their samples that differ clearly, 15 are in the right order. A twelfth impurity gave no result. The change in the force constants is cut off beyond the nearest atoms, in every method alike. Against r²SCAN's own forces for a frozen sound wave, on ten dopants, that put the bonds' part of the scattering off by about 10% in the middle of the acoustic band, and by a typical factor of 1.5 (2.7 at worst) at the lowest frequencies tested, either way. Against published calculations of 12 defects, r²SCAN's added resistivity is within 40% for nine. For three shallow dopants it's about two to four times smaller than theirs, which we haven't explained."}, "results": {"r²SCAN": {"mean_conductivity_at_300_K_W_per_m_K": {"pure": 128, "1e17 per cm³": 128, "1e18 per cm³": 126, "1e19 per cm³": 116, "1e20 per cm³": 75.5, "1e21 per cm³": 31.1}, "defects_per_cm3_that_lower_it_by": {"a tenth": 1.1e+19, "half": 1.7e+20}, "with_1e20_defects_per_cm3": {"fall_at_300_K_percent": 41, "added_thermal_resistivity_at_300_K_m_K_per_kW": 5.4, "conductivity_at_300_K_with_part_of_the_scattering_W_per_m_K": {"the change of mass alone": 85.5, "the change of the bonds alone": 90.6}, "other_conductivities_W_per_m_K": {"at 200 K": {"pure": 194, "with_defects": 109}, "at 400 K": {"pure": 95.0, "with_defects": 59.3}, "at 600 K": {"pure": 61.1, "with_defects": 42.1}, "with boundaries that limit free paths to 20 nm, at 300 K": {"pure": 10.5, "with_defects": 7.82}, "with boundaries that limit free paths to 100 nm, at 300 K": {"pure": 29.5, "with_defects": 17.5}, "with boundaries that limit free paths to 1000 nm, at 300 K": {"pure": 73.1, "with_defects": 39.4}}, "below_which_half_of_the_heat_is_carried_by_relaxation_times_at_300_K": {"frequency_THz": {"pure": 2.1}, "free_path_nm": {"pure": 780}}, "mean_scattering_rates_of_phonons_at_300_K_per_ns": {"0.5 THz": {"by_the_defects": 0.0079, "by_their_mass_alone": 0.0066, "by_their_bonds_alone": 0.0013, "in_the_pure_crystal": 0.74}, "1 THz": {"by_the_defects": 0.13, "by_their_mass_alone": 0.1, "by_their_bonds_alone": 0.026, "in_the_pure_crystal": 1.9}, "1.5 THz": {"by_the_defects": 0.7, "by_their_mass_alone": 0.53, "by_their_bonds_alone": 0.2, "in_the_pure_crystal": 2.6}, "2 THz": {"by_the_defects": 2.8, "by_their_mass_alone": 1.8, "by_their_bonds_alone": 1.2, "in_the_pure_crystal": 4.0}, "3 THz": {"by_the_defects": 31, "by_their_mass_alone": 14, "by_their_bonds_alone": 22, "in_the_pure_crystal": 22}, "4 THz": {"by_the_defects": 97, "by_their_mass_alone": 57, "by_their_bonds_alone": 71, "in_the_pure_crystal": 33}}}, "lowest_resonance": "none up to 4.8 THz, below which over 90% of the pure crystal's heat is carried", "the_guest's_neighbours": [{"to": "4 Si", "distance_Å": 2.02, "stretching_constant_eV_per_Å2": 4.8}], "Ge's_neighbours_in_the_pure_crystal": [{"to": "4 Si", "distance_Å": 2.4, "stretching_constant_eV_per_Å2": 7.3}], "principal_stiffnesses_against_moving_that_atom_alone_eV_per_Å2": {"C": [12.5, 12.5, 12.5], "Ge in the pure crystal": [12.7, 12.7, 12.7]}}, "HSE06": {"mean_conductivity_at_300_K_W_per_m_K": {"pure": 133, "1e17 per cm³": 133, "1e18 per cm³": 132, "1e19 per cm³": 121, "1e20 per cm³": 78.0, "1e21 per cm³": 32.6}, "defects_per_cm3_that_lower_it_by": {"a tenth": 1.1e+19, "half": 1.6e+20}, "with_1e20_defects_per_cm3": {"fall_at_300_K_percent": 42, "added_thermal_resistivity_at_300_K_m_K_per_kW": 5.3, "conductivity_at_300_K_with_part_of_the_scattering_W_per_m_K": {"the change of mass alone": 88.9, "the change of the bonds alone": 93.4}, "other_conductivities_W_per_m_K": {"at 200 K": {"pure": 203, "with_defects": 113}, "at 400 K": {"pure": 99.5, "with_defects": 61.3}, "at 600 K": {"pure": 64.4, "with_defects": 43.7}, "with boundaries that limit free paths to 20 nm, at 300 K": {"pure": 10.7, "with_defects": 7.94}, "with boundaries that limit free paths to 100 nm, at 300 K": {"pure": 30.5, "with_defects": 17.7}, "with boundaries that limit free paths to 1000 nm, at 300 K": {"pure": 75.5, "with_defects": 39.8}}, "below_which_half_of_the_heat_is_carried_by_relaxation_times_at_300_K": {"frequency_THz": {"pure": 2.2}, "free_path_nm": {"pure": 810}}, "mean_scattering_rates_of_phonons_at_300_K_per_ns": {"0.5 THz": {"by_the_defects": 0.0078, "by_their_mass_alone": 0.0064, "by_their_bonds_alone": 0.0015, "in_the_pure_crystal": 0.68}, "1 THz": {"by_the_defects": 0.13, "by_their_mass_alone": 0.1, "by_their_bonds_alone": 0.028, "in_the_pure_crystal": 1.9}, "1.5 THz": {"by_the_defects": 0.7, "by_their_mass_alone": 0.51, "by_their_bonds_alone": 0.21, "in_the_pure_crystal": 2.6}, "2 THz": {"by_the_defects": 2.8, "by_their_mass_alone": 1.7, "by_their_bonds_alone": 1.2, "in_the_pure_crystal": 3.8}, "3 THz": {"by_the_defects": 31, "by_their_mass_alone": 14, "by_their_bonds_alone": 22, "in_the_pure_crystal": 22}, "4 THz": {"by_the_defects": 98, "by_their_mass_alone": 57, "by_their_bonds_alone": 74, "in_the_pure_crystal": 30}}}, "lowest_resonance": "none up to 4.9 THz, below which over 90% of the pure crystal's heat is carried", "the_guest's_neighbours": [{"to": "4 Si", "distance_Å": 2.03, "stretching_constant_eV_per_Å2": 5.0}], "Ge's_neighbours_in_the_pure_crystal": [{"to": "4 Si", "distance_Å": 2.4, "stretching_constant_eV_per_Å2": 7.7}], "principal_stiffnesses_against_moving_that_atom_alone_eV_per_Å2": {"C": [13.5, 13.5, 13.5], "Ge in the pure crystal": [13.1, 13.1, 13.1]}}, "PBEsol": {"mean_conductivity_at_300_K_W_per_m_K": {"pure": 107, "1e17 per cm³": 107, "1e18 per cm³": 106, "1e19 per cm³": 97.9, "1e20 per cm³": 65.1, "1e21 per cm³": 28.2}, "defects_per_cm3_that_lower_it_by": {"a tenth": 1.2e+19, "half": 1.8e+20}, "with_1e20_defects_per_cm3": {"fall_at_300_K_percent": 39, "added_thermal_resistivity_at_300_K_m_K_per_kW": 6.0, "conductivity_at_300_K_with_part_of_the_scattering_W_per_m_K": {"the change of mass alone": 74.7, "the change of the bonds alone": 77.1}, "other_conductivities_W_per_m_K": {"at 200 K": {"pure": 168, "with_defects": 95.6}, "at 400 K": {"pure": 77.5, "with_defects": 50.2}, "at 600 K": {"pure": 48.1, "with_defects": 34.7}, "with boundaries that limit free paths to 20 nm, at 300 K": {"pure": 9.7, "with_defects": 7.12}, "with boundaries that limit free paths to 100 nm, at 300 K": {"pure": 26.1, "with_defects": 15.3}, "with boundaries that limit free paths to 1000 nm, at 300 K": {"pure": 61.0, "with_defects": 33.4}}, "below_which_half_of_the_heat_is_carried_by_relaxation_times_at_300_K": {"frequency_THz": {"pure": 1.9}, "free_path_nm": {"pure": 840}}, "mean_scattering_rates_of_phonons_at_300_K_per_ns": {"0.5 THz": {"by_the_defects": 0.0098, "by_their_mass_alone": 0.0082, "by_their_bonds_alone": 0.0016, "in_the_pure_crystal": 0.9}, "1 THz": {"by_the_defects": 0.16, "by_their_mass_alone": 0.13, "by_their_bonds_alone": 0.035, "in_the_pure_crystal": 2.1}, "1.5 THz": {"by_the_defects": 0.97, "by_their_mass_alone": 0.67, "by_their_bonds_alone": 0.32, "in_the_pure_crystal": 2.7}, "2 THz": {"by_the_defects": 5.1, "by_their_mass_alone": 2.6, "by_their_bonds_alone": 2.7, "in_the_pure_crystal": 7.5}, "3 THz": {"by_the_defects": 68, "by_their_mass_alone": 26, "by_their_bonds_alone": 62, "in_the_pure_crystal": 34}, "4 THz": {"by_the_defects": 90, "by_their_mass_alone": 60, "by_their_bonds_alone": 71, "in_the_pure_crystal": 35}}}, "lowest_resonance": "none up to 4.4 THz, below which over 90% of the pure crystal's heat is carried", "the_guest's_neighbours": [{"to": "4 Si", "distance_Å": 2.02, "stretching_constant_eV_per_Å2": 5.0}], "Ge's_neighbours_in_the_pure_crystal": [{"to": "4 Si", "distance_Å": 2.41, "stretching_constant_eV_per_Å2": 7.2}], "principal_stiffnesses_against_moving_that_atom_alone_eV_per_Å2": {"C": [12.5, 12.5, 12.5], "Ge in the pure crystal": [12.0, 12.0, 12.0]}}}, "agreement": "At 300 K, 1e20 of these defects per cm³ lower the mean conductivity by 41% in r²SCAN, 42% in HSE06 and 39% in PBEsol. So the methods agree closely on the added resistivity, whose largest value is 1.13 times the smallest. Beside that of the Ge that it replaces, the guest's mean stiffness is 2% lower in r²SCAN, 3% higher in HSE06 and 5% higher in PBEsol. In every method the changes of mass and of the bonds scatter about equally. None of them has a resonance in the range that was searched.", "structure": {"host": {"cell_in_Å": {"r²SCAN": {"a": 5.553}, "HSE06": {"a": 5.546}, "PBEsol": {"a": 5.56}}, "sites_in_r²SCAN": [["Ge", "4a", 0.0, 0.0, 0.0], ["Si", "4c", 0.25, 0.25, 0.25]], "starting_structure": "a calculated one from the Materials Project"}, "the_guest's_place_in_r²SCAN_as_fractions_of_the_cell": [0.0, 0.001, 0.0], "nearby_atoms_in_r²SCAN_in_Å_from_the_guest_with_x_along_a_and_y_in_the_plane_of_a_and_b": [["C", 0.0, 0.0, 0.0], ["Si", 1.17, 1.17, 1.17], ["Si", -1.17, 1.17, -1.17], ["Si", 1.17, -1.17, -1.17], ["Si", -1.17, -1.17, 1.17], ["Ge", 2.7, 2.7, 0.0], ["Ge", -2.7, -2.7, -0.01], ["Ge", -2.7, -0.01, -2.69], ["Ge", 0.0, 2.7, -2.7], ["Ge", 2.69, -0.01, 2.7], ["Ge", 0.01, -2.7, 2.7], ["Ge", 2.69, -2.7, 0.01], ["Ge", -0.01, -2.7, -2.69], ["Ge", 2.7, 0.0, -2.7], ["Ge", -2.7, 2.69, 0.01], ["Ge", -2.7, 0.01, 2.7], ["Ge", -0.01, 2.69, 2.7]]}, "notes": {"on all the methods": ["These values are for this defect alone, spread at random, with no clusters or precipitates. The higher concentrations may be far more than the crystal can dissolve.", "Spin–orbit coupling is left out.", "In r²SCAN, the added resistivity at 1e20 per cm³ changes by 1% without the finest mesh of wavevectors, by relaxation times.", "The real material's atoms are disordered, which scatters phonons strongly. This ordered model conducts much better, so a defect lowers its conductivity by a larger share.", "The pure crystal's own force constants and scattering rates were calculated once beforehand, in 105 core-hours, which the runs below leave out."]}, "run_times": ["r²SCAN relaxation in VASP, 2 runs (64 to 216 atoms): 571 to 953 s each on 32 vCPUs (AMD EPYC).", "r²SCAN relaxation in VASP (64 atoms): 47 s on 16 vCPUs (Intel Xeon).", "r²SCAN force constants in VASP (64 atoms): 576 s on 16 vCPUs (AMD EPYC).", "the change in the force constants, and the supercell's stability, 4 runs: 1 to 2 s each on 4 vCPUs (AMD EPYC, Intel Xeon).", "r²SCAN force constants in VASP, 3 runs (216 atoms): 920 to 1,632 s each on 32 vCPUs (AMD EPYC).", "the T-matrix, and the Boltzmann equation in phono3py, 3 runs: 297 to 367 s each on 16 vCPUs (AMD EPYC, Intel Xeon).", "the scattering's phase shifts, for any resonances, 3 runs: 78 to 100 s each on 16 vCPUs (AMD EPYC).", "HSE06 relaxation in VASP (64 atoms): 369 s on 16 vCPUs (AMD EPYC).", "HSE06 force constants in VASP (64 atoms): 1,682 s on 16 vCPUs (AMD EPYC).", "PBEsol relaxation in VASP (64 atoms): 45 s on 16 vCPUs (Intel Xeon).", "PBEsol force constants in VASP (64 atoms): 212 s on 16 vCPUs (Intel Xeon)."]}